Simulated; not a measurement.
{"step": "CoCp2* + H* → Co(Cp)* + CpH*", "covered_by": "H*, 16 in the cell, or 10.2 a nm²", "abbreviations": {"CpH": "cyclopentadiene, C5H6", "Cp": "cyclopentadienyl, C5H5"}, "face": "CoSi(100)", "about": "Part of a network of reactions for the thermal atomic layer deposition of CoSi on itself. The slab was cut from the crystal at rev-vdW-DF2's lattice (a = 4.419 Å), and is 7.5 Å thick, with its lowest 50% of atoms held and Co and Si outermost. In rev-vdW-DF2 it had the lowest surface energy, by only 1 to 3%, of 29 endings of 6 low-index faces that aren't polar, each in its smallest cell, at chemical potentials midway between those of the film's equilibria with its two neighbouring solids. In rev-vdW-DF2's tests of this slab with Cl, CO and an adatom, a finer k-mesh than the energies' moved an energy of adsorption by up to 0.008 eV (0.5%), a wider cell (where the site was the same) by 0.005 eV (0.3%), and more held layers by 0.01 eV (0.7%), where the percentages are of those energies' mean size. The clean slab has no moment in rev-vdW-DF2, but r²SCAN+rVV10 has a magnetic state that is 20 meV an atom lower, which isn't used.", "method": "Plane-wave PAW DFT in our DFT code. rev-vdW-DF2 made the structures and vibrations, from starts that learned potentials proposed, and r²SCAN+rVV10, optB88-vdW and RPBE are single points on those structures. optB88-vdW is close kin to rev-vdW-DF2, so their agreement shows little. RPBE has no dispersion, so it binds large fragments too weakly, to the slab and to each other. A star marks what is adsorbed. Energies are electronic, with no zero-point energy unless they say so. PET-MAD ran with D3 dispersion. The slab is Co64Si64, with its lowest 64 atoms held, in a cell of 1.56 nm² by 27.5 Å, with a dipole correction. Its k-mesh is 2×2 shifted for structures and 2×2 shifted for energies, which are extrapolated from a Gaussian smearing of 0.2 eV. Each energy had a search for lower electronic states. rev-vdW-DF2's also tested for a magnet, and the other methods have spin only where it found one. In a bond or a structure the slab's atoms are marked (s) and the layer's (l), and z is from the slab's highest atom under the layer alone. Atoms count as bonded within 1.22 times the sum of their covalent radii plus 0.1 Å, and hollows of different stacking aren't told apart. Wavenumbers are with the slab held still, so by the reduced mass the stretch of a bond to one of its atoms is too low, by up to about half where that atom is much the lighter. The layer is held still too, so the stretch of a heavy atom's bond to one of its light atoms can be several times too low. The layer's copies are spectators, and whatever the equation names is added to them. Every structure has that same count, which stay whole on the slab but are arranged anew, and its energy is taken against the layer alone, as its own search arranged it, which needn't be the lowest way. What is added can squeeze the spectators into the rest of a small cell, which can cost more than on a wide face at this coverage. Only a metal atom that is added, bare or in a complex, may bond to spectators, and not if one of its ligands is their like. Any other bond to one counts as another species, and so as another step. Whether such a layer would form, or last at a process's temperature, isn't tested here. Each reactant and product is at its lowest found, in a cell of its own with the whole layer. But CoCp2* was sought by landing the free molecule, so a lower form may lie behind a barrier. A path may pass through such a form, and the values still count from the given one.", "the_layer_alone_in_rev-vdW-DF2": {"copies_by_their_bonds": {"H to 1 Co": 8, "H to 1 Co and 1 Si": 8}}, "search": "The learned potential PET-MAD began 64 scans, and refined the lowest. DFT tried 1 of its lowest paths, and a lower one may exist. Moves between sites, of the spectators too, are taken to be faster than the step.", "known_errors": ["Against 15 barriers of small molecules on Ru, Rh, Ir and NiAl, derived from measurements (three are those of functionals that match molecular beams, one of them RPBE), the mean absolute error was 0.41 eV (46% of the mean size) in rev-vdW-DF2, 0.50 (55%) in r²SCAN+rVV10, 0.35 (39%) in optB88-vdW and 0.16 (18%) in RPBE. On average rev-vdW-DF2 put the 7 from the gas 0.56 eV (77%) too low, the 5 splittings on the surface 0.29 eV (31%) too low and the 3 recombinations 0.28 eV (22%) too high. In rev-vdW-DF2, 29 differences between them of over 0.2 eV (0.87 on average) were 58% off, and 86% had the right sign. So rev-vdW-DF2 missed our pass mark (0.2 eV and 25%, with differences under 50% off and 85% right in sign). RPBE met it. Trends between faces are barely tested. No measured case had a halogen, a precursor or a large ligand, or was on Mo or a silicide.", "In all 26 whole reactions that were checked against tabulated enthalpies (of metal halides, carbonyls and RuO₄), all four methods put the way from the gaseous precursor to the film too far uphill, by a mean 1.6 to 1.9 eV a molecule (47% to 57% of the mean size). Their spread doesn't show this error, and how it's shared among the steps is unknown.", "That check is of clean faces. Among spectators only two values were checked, water's binding among O on Ru and CO's barrier to burning among O on Rh (with 0.44 of a layer, against the measured 0.5), and the mean absolute error was 0.18 eV (20% of the mean size) in rev-vdW-DF2, 0.33 (37%) in r²SCAN+rVV10, 0.18 (21%) in optB88-vdW and 0.27 (30%) in RPBE. These are too few for a pass.", "A lower arrangement may exist. A fragment that is no step's reactant has seldom had such a start.", "Of 161 random states and tops on covered faces, a search twice as long from another seed found one lower by over 0.1 eV for 29 (18%), by 1.12 eV at most, and only a higher one for 25. It found one for 1 of the 2 that had none.", "In 14 random cases with no spin in the narrower cells, VASP's r²SCAN+rVV10 gave the saddles' heights over their two ends within 0.008 eV of this program's on average (1.0% of their mean size), and 0.04 eV at worst."], "outcome": "On the lowest proposed path DFT couldn't converge this step's saddle, so the barrier is only an estimate, which may be too high or too low. The top is no stationary point: DFT relaxed it with its reacting coordinates held where PET-MAD's path was highest, and with springs on any other bond within the adsorbate that was about to part. Its distances from the slab were held too, as a first relaxation slid away from that point or was otherwise unsound. ", "in_rev-vdW-DF2": {"apart": {"CoCp2*": "it lies clear of the slab", "H*": "H to 1 Co"}, "at_the_top": {"bonds_to_the_slab_Å": {"H22–Co(s)": [1.53], "H22–Si(s)": [1.83]}, "own_bonds_Å": {"Co1–C2": 1.95, "Co1–C4": 2.28, "C2–C4": 1.43, "C4–C6": 1.44, "C6–C8": 1.37, "Co1–C10": 2.14, "C2–C10": 1.43, "C8–C10": 1.45, "Co1–C12": 2.08, "Co1–C14": 2.12, "C12–C14": 1.43, "Co1–C16": 2.07, "C14–C16": 1.43, "Co1–C18": 2.08, "C16–C18": 1.43, "Co1–C20": 2.06, "C12–C20": 1.43, "C18–C20": 1.42}, "bader_charge_e": -0.07, "bader_charges_e": {"Co1": 0.62, "C2": -0.18, "C4": -0.1, "C6": -0.04, "C8": -0.04, "C10": -0.13, "C12": -0.11, "C14": -0.1, "C16": -0.1, "C18": -0.08, "C20": -0.08}, "work_function_eV": {"the_layer_alone": 4.95, "with_it": 4.15}, "moment_of_the_cell_μB": 0.39, "wavenumbers_cm-1": "79i 34 42 48 52 68 86 102 138 171 213 305 318 359 382 438 548 553 565 651 690 708 755 779 798 800 805 806 809 819 823 863 868 881 889 967 990 997 1011 1035 1036 1040 1049 1114 1115 1236 1241 1320 1329 1331 1342 1378 1401 1411 1474 1716 3063 3107 3118 3123 3127 3136 3137 3142 3158 3161", "to_the_nearest_spectators_Å": ["H22–H(l) 1.68", "H3–H(l) 2.10", "H15–H(l) 2.17"]}}, "notes": ["CoCp2* is bound differently on the clean face (C to 1 Co (×2)), so the two faces' values are of unlike states.", "Some of the clean face's values are from a cell of another width.", "The clean face's top is no saddle.", "The two faces' tops are bound in unlike ways, so their difference includes a change of path."], "doubts": ["Some of these results are doubtful; see the notes after them."], "notes_on_the_results": {"doubts": ["CoCp2* has a moment, but r²SCAN+rVV10 would make the whole slab a magnet. So that method ran without spin, and its energy includes rev-vdW-DF2's change with spin, of -0.01 eV.", "CoCp2* has no bond to the surface, but a Bader charge of +0.58 e in rev-vdW-DF2. The energy of such a transfer of charge depends on the cell's area, and these functionals tend to overstate it.", "CoCp2* on the clean face has a moment, but r²SCAN+rVV10 would make the whole slab a magnet. So that method ran without spin, and its energy includes rev-vdW-DF2's change with spin, of -0.00 eV.", "The top has a moment, but r²SCAN+rVV10 would make the whole slab a magnet. So that method ran without spin, and its energy includes rev-vdW-DF2's change with spin, of -0.01 eV.", "The clean face's top has a moment, but r²SCAN+rVV10 would make the whole slab a magnet. So that method ran without spin, and its energy includes rev-vdW-DF2's change with spin, of -0.29 eV."]}, "run_times": ["a search for a fragment's layers with the learned potential PET-MAD (165 atoms): 6,448 s on 16 vCPUs (Intel Xeon).", "anneals by molecular dynamics, and relaxations with a learned potential, and not DFT (144 atoms): 47 s on one shared H100.", "relaxations with a learned potential, and not DFT (144 atoms): 1 s on one shared H100.", "rev-vdW-DF2 relaxation of a slab in our DFT code, 4 runs (144 atoms): 123 to 362 s each on 16 vCPUs (AMD EPYC, Intel Xeon).", "rev-vdW-DF2 single point on a slab in our DFT code, with a search for lower electronic states, 5 runs (144 to 166 atoms): 45 to 5,101 s each on 16 vCPUs (AMD EPYC, Intel Xeon).", "a search for a fragment's poses with the learned potential PET-MAD (149 atoms): 1,443 s on 16 vCPUs (AMD EPYC).", "a search for a step's saddles with the learned potential PET-MAD, 2 runs (150 to 166 atoms): 7,270 to 8,540 s each on 16 vCPUs (AMD EPYC).", "a search for a fragment's poses among spectators with the learned potential PET-MAD (165 atoms): 752 s on 16 vCPUs (Intel Xeon).", "rev-vdW-DF2 search for a saddle and its ends in our DFT code, with the learned potential PET-MAD choosing the steps (166 atoms): 37,337 s on 16 vCPUs (Intel Xeon).", "r²SCAN+rVV10 single point on a slab in our DFT code, with a search for lower electronic states, 2 runs (144 to 166 atoms): 218 to 813 s each on 16 vCPUs (AMD EPYC, Intel Xeon).", "optB88-vdW single point on a slab in our DFT code, with a search for lower electronic states, 2 runs (144 to 166 atoms): 55 to 2,688 s each on 16 vCPUs (AMD EPYC, Intel Xeon).", "RPBE single point on a slab in our DFT code, with a search for lower electronic states, 2 runs (144 to 166 atoms): 41 to 1,663 s each on 16 vCPUs (AMD EPYC, Intel Xeon).", "rev-vdW-DF2 relaxation of a held top in our DFT code, with the learned potential PET-MAD choosing the steps (166 atoms): 1,139 s on 16 vCPUs (Intel Xeon).", "rev-vdW-DF2 force constants of an adsorbate by finite differences in our DFT code, 4 runs (166 atoms): 1,987 to 5,152 s each on 16 vCPUs (AMD EPYC, Intel Xeon)."]}